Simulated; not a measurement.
{"formula": "Y4CoRh3", "space_group": "P4/mmm", "property": "magnetic moments under pressure", "method": {"name": "r²SCAN, from cells of slightly less and more volume with the shape and atoms relaxed, at 0 K", "program": "dft", "known_error": "In our tests of r²SCAN on three strongly magnetic metals, the net moment's fall with pressure was within 12% of the measured one in two of them, but three times too small in YFe₂, and in 29 crystals whose d ln m/d ln V was 1 or more, another meta-GGA found no magnetic order in half, and typically differed by a factor of two in the rest."}, "notes": ["The remaining notes are on the crystal's structure and ground state.", "r²SCAN puts the magnetic metals Cr, Fe and Co too low in energy beside many of their compounds, so one that has been made can seem unstable, most of all where that element is among its competing phases.", "r²SCAN can give a metal moments that are too large, or that the real one lacks, and can choose the wrong order."], "structure": {"cell": {"a": 3.409, "c": 13.671}, "sites": [["Y", "2g", 0, 0, 0.1236], ["Y", "2g", 0, 0, 0.3742], ["Co", "1c", 0.5, 0.5, 0], ["Rh", "1d", 0.5, 0.5, 0.5], ["Rh", "2h", 0.5, 0.5, 0.25]], "relaxed_in": "r²SCAN", "starting_structure": "a calculated one from the Alexandria database"}, "values": {"log_moment_slope_with_log_volume": 1.95, "hydrostatic_bulk_modulus_GPa": 103}, "ground_state": {"method": "r²SCAN", "program": "dft", "energy_above_hull_meV_per_atom": 22, "magnetic_order": "ferromagnetic"}, "notes_on_the_results": {"notes": ["With 2% less and more volume (steps of 0.02 in ln V), and the shape and atoms relaxed, in the same magnetic order, the pressure changes by +2.15 and −1.98 GPa, which is a bulk modulus of 103 GPa. Each 1% of volume changes a by 0.33% and c by 0.34%.", "The integral of the spin density's size, which is 0.36 μB per atom, changes by −3.82% when squeezed and by +4.00% when stretched, so d ln m/d ln V is 1.95. The net moment changes by +0.011 and −0.014 μB per formula unit."]}, "run_times": {"this_property": ["r²SCAN relaxation in a fixed cell, 7 runs (8 atoms, 600 k-points, spin-polarised): from 11 s to 37 s (both of those: 1 step) on 16 vCPUs, summing to 2.4 min."]}}